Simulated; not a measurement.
{"formula": "CrP4", "space_group": "C2/c", "property": "relaxed structure and ground state", "method": {"name": "revPBE", "program": "dft", "in_general": "The crystal is relaxed with density functional theory in a plane-wave PAW code, using revPBE, a GGA functional, with spin. DFT starts from a learned potential's guess (PET-MAD or PET-OMat) where that lies near the starting structure, and from the starting structure too where the guess goes far. A few collinear magnetic orders are tried wherever a moment survives, and the relaxation keeps the starting symmetry unless such an order lowers it. All this is at 0 K, for perfectly ordered crystals, without zero-point energy, spin–orbit coupling, a Hubbard U or long-range dispersion forces."}, "values": {"volume_Å3_per_atom": 15.22, "density_g_per_cm3": 3.84, "formation_energy_eV_per_atom": -0.263, "band_gap_eV": 0.0, "magnetic_order": "antiferromagnetic", "net_spin_moment_μB_per_formula_unit": 0.0, "largest_atomic_spin_moment_μB": 0.27}, "structure": {"cell": {"a": 5.221, "b": 10.804, "c": 5.76, "beta": 110.51}, "sites": [["Cr", "4e", 0, 0.0605, 0.25], ["P", "8f", 0.227, 0.281, 0.8093], ["P", "8f", 0.2282, 0.4109, 0.3236]], "relaxed_in": "revPBE", "starting_structure": "a calculated one from the Materials Project", "before_relaxation": {"space_group": "C2/c", "cell": {"a": 5.174, "b": 10.696, "c": 5.725, "beta": 110.62}, "sites": [["Cr", "4e", 0, 0.061, 0.25], ["P", "8f", 0.2263, 0.2801, 0.8097], ["P", "8f", 0.2274, 0.4114, 0.3226]]}}, "notes_on_the_results": {"notes": ["Relaxed CrP₄: space group C2/c, 10 atoms in the primitive cell, 15.22 Å³ per atom, 3.84 g/cm³", "Neighbours: Cr has 6 P (2 at 2.29, 2 at 2.33 and 2 at 2.39 Å) [CrP₆ octahedron, angles 83 to 96°]. P1 has 3 P (2 at 2.23 and 1 at 2.25 Å) and 1 Cr at 2.33 Å. P2 has 2 P at 2.23 and 2.25 Å and 2 Cr at 2.29 and 2.39 Å. The shortest Cr–Cr distance is 3.16 Å.", "Formation energy: −0.263 eV per atom, from antiferromagnetic bcc Cr (space group Im-3m) and black P (space group Cmce; measured enthalpies usually start from red P or else from white P, which lies higher).", "Magnetism: undecided, since the lowest states are too close to rank with confidence. The results here are for one of them, which is antiferromagnetic, with no net moment. Spins are opposed in all of the Cr–Cr pairs at 3.16 Å. The spins form alternating (001) layers, 2.7 Å apart. The moments within atomic spheres, whose radii are about 0.4 of each atom's shortest bond and so grow with it, are Cr ±0.27 μB. DFT often gives a metal weak moments that the real one lacks, so these may not be real.", "This is the lowest state found from 16 collinear starts. With the full k-points, and relaxed only where that promised a gain, this state lies 0.3 meV per Cr below the state without moments. Relaxing this order promised next to no gain, so its structure is the one to which the parallel start relaxed.", "Band gap (revPBE): none, as the valence and conduction bands overlap, by at least 0.22 eV. The density of states at the Fermi level, averaged over about 0.1 eV, is 0.17 per eV per atom."]}, "run_times": {"this_calculation": ["revPBE single point, 11 runs (10 atoms): from 6 s (240 k-points, light settings) to 18 s (240 k-points, spin-polarised, light settings) on 4 vCPUs (AMD EPYC), summing to 2.1 min.", "revPBE single point, 13 runs (spin-polarised): from 6 s (20 atoms, 120 k-points, light settings) to 34 s (20 atoms, 288 k-points) on 16 vCPUs, summing to 2.9 min.", "revPBE relaxation (10 atoms, 120 k-points, 7 steps): 16 s on 4 vCPUs (AMD EPYC).", "revPBE relaxation, 3 runs: from 4 s (10 atoms, 240 k-points, 2 steps) to 1.7 min (20 atoms, 126 k-points, spin-polarised, 11 steps) on 16 vCPUs, summing to 2.5 min.", "revPBE single point with band energies, 3 runs (10 atoms, 640 k-points, spin-polarised): from 18 s (bands at 11 k-points) to 34 s (bands at 402 k-points) on 16 vCPUs (AMD EPYC), summing to 74 s.", "Together these used 1.9 vCPU-hours."]}}